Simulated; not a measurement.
{"series": "dissociative adsorption, as the site changes (reaction: BH₃(g) → BH₂* + H*; crystal: 4H-SiC; face: (0001) with bilayer steps; cover of the other sites: H)", "what_changes": "the site", "about": "These values are gathered from the members' own records, and the series may have further members that aren't given here. A pair of members is compared in the methods that have both. The methods disagree on it if two put it in opposite orders, each by more than any stated margin, and it's otherwise too close to tell if one is within that margin. Signs are counted likewise. A percentage is null where the mean size is within the margin. Agreement between methods doesn't show that they're right.", "quantities": [{"quantity": "the largest rise on the whole way from the reactants to the products, any desorption included, in eV", "methods_and_checks": ["Plane-wave PAW DFT on slabs in the DFT code, with no zero-point terms. A learned potential proposed the structures, r²SCAN+rVV10 converged them, and any other method is a single point on those. This sort of step missed our check against measurements. Against 3 measured activation energies of hydrides' and HCl's sticking on Si(001) and Ge(001), with zero-point terms added and the lowest of our mechanisms for each, r²SCAN+rVV10 was off by 0.33 eV on average (98% of their mean size), and too low in each. On the same structures the error was 0.26 eV (77%) in HSE06-D3(BJ), 0.21 eV (62%) in rev-vdW-DF2, 0.19 eV (57%) in RPBE. An apparent activation energy of sticking is only a rough measure of the saddle's energy from the gas. RPBE has no dispersion term, so can put a state that dispersion binds, as it does a large adsorbed molecule, far too high. The methods' agreement is therefore also counted without it."], "members": [{"member": "at an atom of a step's edge and a top atom bonded to it (bare C and bare Si)", "note": "A path with no barrier was found. The rise from the adsorbed complex is unknown."}, {"member": "at an atom of a step's edge and the lower terrace's nearest (bare C and bare Si)", "note": "No saddle was found.", "r²SCAN+rVV10": 0.0}, {"member": "at two neighbouring atoms of a step's edge (bare C and bare C)", "note": "Its own record lists a doubt. The program warned of one of its states in rev-vdW-DF2 and RPBE.", "r²SCAN+rVV10": 0.24, "HSE06-D3(BJ)": 0.26, "rev-vdW-DF2": -0.01, "RPBE": 0.28}]}, {"quantity": "the adsorption energy, in eV", "methods_and_checks": ["Plane-wave PAW DFT on slabs in the DFT code, with no zero-point terms. A learned potential proposed the structures, r²SCAN+rVV10 converged them, and any other method is a single point on those. This sort of step missed our check against measurements. Against 3 measured activation energies of hydrides' and HCl's sticking on Si(001) and Ge(001), with zero-point terms added and the lowest of our mechanisms for each, r²SCAN+rVV10 was off by 0.33 eV on average (98% of their mean size), and too low in each. On the same structures the error was 0.26 eV (77%) in HSE06-D3(BJ), 0.21 eV (62%) in rev-vdW-DF2, 0.19 eV (57%) in RPBE. An apparent activation energy of sticking is only a rough measure of the saddle's energy from the gas. RPBE has no dispersion term, so can put a state that dispersion binds, as it does a large adsorbed molecule, far too high. The methods' agreement is therefore also counted without it."], "members": [{"member": "at an atom of a step's edge and a top atom bonded to it (bare C and bare Si)", "note": "Its own record lists a doubt.", "r²SCAN+rVV10": -1.18, "HSE06-D3(BJ)": -1.22, "rev-vdW-DF2": -1.1, "RPBE": -0.77, "ωB97M-V": -1.0}, {"member": "at two neighbouring atoms of a step's edge (bare C and bare C)", "note": "Its own record lists a doubt. The program warned of one of its states in rev-vdW-DF2 and RPBE.", "r²SCAN+rVV10": -0.93, "HSE06-D3(BJ)": -1.0, "rev-vdW-DF2": -0.84, "RPBE": -0.52}], "agreement": {"margin": 0.03, "all methods but RPBE": {"on_each_member's_sign": {"agree": 2, "disagree": 0}, "on_each_pair's_order": {"agree": 1, "disagree": 0}}, "all methods": {"on_each_member's_sign": {"agree": 2, "disagree": 0}, "on_each_pair's_order": {"agree": 1, "disagree": 0}}, "HSE06-D3(BJ) against r²SCAN+rVV10": {"on_each_member's_sign": {"agree": 2, "disagree": 0}, "on_each_pair's_order": {"agree": 1, "disagree": 0}, "mean_difference": -0.055, "mean_absolute_difference_as_percent_of_the_mean_size": 5.2, "mean_absolute_difference_in_changes_between_members_as_percent_of_their_mean_size": 12.0}, "rev-vdW-DF2 against r²SCAN+rVV10": {"on_each_member's_sign": {"agree": 2, "disagree": 0}, "on_each_pair's_order": {"agree": 1, "disagree": 0}, "mean_difference": 0.085, "mean_absolute_difference_as_percent_of_the_mean_size": 8.1, "mean_absolute_difference_in_changes_between_members_as_percent_of_their_mean_size": 4.0}, "RPBE against r²SCAN+rVV10": {"on_each_member's_sign": {"agree": 2, "disagree": 0}, "on_each_pair's_order": {"agree": 1, "disagree": 0}, "mean_difference": 0.41, "mean_absolute_difference_as_percent_of_the_mean_size": 38.9, "mean_absolute_difference_in_changes_between_members_as_percent_of_their_mean_size": 0.0}}}, {"quantity": "the reaction energy, in eV", "methods_and_checks": ["Plane-wave PAW DFT on slabs in the DFT code, with no zero-point terms. A learned potential proposed the structures, r²SCAN+rVV10 converged them, and any other method is a single point on those. This sort of step missed our check against measurements. Against 3 measured activation energies of hydrides' and HCl's sticking on Si(001) and Ge(001), with zero-point terms added and the lowest of our mechanisms for each, r²SCAN+rVV10 was off by 0.33 eV on average (98% of their mean size), and too low in each. On the same structures the error was 0.26 eV (77%) in HSE06-D3(BJ), 0.21 eV (62%) in rev-vdW-DF2, 0.19 eV (57%) in RPBE. An apparent activation energy of sticking is only a rough measure of the saddle's energy from the gas. RPBE has no dispersion term, so can put a state that dispersion binds, as it does a large adsorbed molecule, far too high. The methods' agreement is therefore also counted without it."], "members": [{"member": "at an atom of a step's edge and a top atom bonded to it (bare C and bare Si)", "note": "Its own record lists a doubt.", "r²SCAN+rVV10": -3.23, "HSE06-D3(BJ)": -3.33, "rev-vdW-DF2": -3.09, "RPBE": -2.51, "ωB97M-V": -3.28}, {"member": "at an atom of a step's edge and the lower terrace's nearest (bare C and bare Si)", "r²SCAN+rVV10": -3.85, "HSE06-D3(BJ)": -4.12, "rev-vdW-DF2": -3.84, "RPBE": -3.21}, {"member": "at two neighbouring atoms of a step's edge (bare C and bare C)", "note": "Its own record lists a doubt.", "r²SCAN+rVV10": -4.36, "HSE06-D3(BJ)": -4.66, "rev-vdW-DF2": -4.45, "RPBE": -3.81}], "agreement": {"margin": 0.03, "all methods but RPBE": {"on_each_member's_sign": {"agree": 3, "disagree": 0}, "on_each_pair's_order": {"agree": 3, "disagree": 0}}, "all methods": {"on_each_member's_sign": {"agree": 3, "disagree": 0}, "on_each_pair's_order": {"agree": 3, "disagree": 0}}, "HSE06-D3(BJ) against r²SCAN+rVV10": {"on_each_member's_sign": {"agree": 3, "disagree": 0}, "on_each_pair's_order": {"agree": 3, "disagree": 0}, "mean_difference": -0.223, "mean_absolute_difference_as_percent_of_the_mean_size": 5.9, "mean_absolute_difference_in_changes_between_members_as_percent_of_their_mean_size": 17.7}, "rev-vdW-DF2 against r²SCAN+rVV10": {"on_each_member's_sign": {"agree": 3, "disagree": 0}, "on_each_pair's_order": {"agree": 3, "disagree": 0}, "mean_difference": 0.02, "mean_absolute_difference_as_percent_of_the_mean_size": 2.1, "mean_absolute_difference_in_changes_between_members_as_percent_of_their_mean_size": 20.4}, "RPBE against r²SCAN+rVV10": {"on_each_member's_sign": {"agree": 3, "disagree": 0}, "on_each_pair's_order": {"agree": 3, "disagree": 0}, "mean_difference": 0.637, "mean_absolute_difference_as_percent_of_the_mean_size": 16.7, "mean_absolute_difference_in_changes_between_members_as_percent_of_their_mean_size": 15.0}}}]}